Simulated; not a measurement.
{"formula": "MnGaSe3", "space_group": "Pnma", "property": "orbital make-up of the electronic states", "method": {"name": "r²SCAN, with Löwdin's projections of the states", "program": "our DFT code", "known_error": "In our tests on 61 crystals, our DFT code and VASP agreed within 0.05 eV on a centre and 1 point on a share nine times in ten, but another choice of orbitals often changes a share by 10 to 60% of itself, and typically moves a centre by 0.1 eV, or by 0.3 for an early metal's d and 0.7 for a metal's p."}, "notes": ["Our DFT code projects the states on free atoms' orbitals, made orthogonal by Löwdin's method, and our own script averages over energy, so counts and shares are approximate.", "A shell's centre is the mean energy of the middle 80% of its filled states, over all its element's atoms, and its marks are the means around their 10% and 90% points. Its count includes its share of the bonds, so a formally empty shell has one too.", "Energies are from the Fermi level, and states are counted down to −12 eV, or −17 for Ga 4s, Ga 4p and Se 4p. A shell may have gaps between its marks, so its centre is a mean and needn't be a level. Weight in a distant band can pull a mark far out, and the centre too.", "Densities of states are of both spins, and are converged to about 5%, except beside narrow peaks and in dips. Those at the Fermi level are averaged over about 0.1 eV, so beside a steep edge they take in its tail.", "The rest of the states lies in shells that aren't named, such as most elements' outer s, or in no orbital, as between the atoms. Most metals' empty p shells aren't projected on, so their neighbours' counts and shares take in part of that weight.", "These states are calculated without spin–orbit coupling, which would split Se 4p.", "The remaining notes are on the crystal's structure and ground state.", "Without a U, r²SCAN can turn an insulating sulfide or selenide with moments into a metal, as r²SCAN did GaV₄S₈ in our tests, though most such metals had no gap in HSE06 either.", "r²SCAN can give a metal moments that are too large, or that the real one lacks, and can choose the wrong order."], "caution": "The crystal's structure or ground state is in some doubt; see the notes after the results.", "values": {"filled_shells": {"Mn 3d": {"electrons_per_atom": 5.3, "centre_eV": -3.49, "lower_mark_eV": -4.6, "upper_mark_eV": -1.8}, "Ga 4s": {"electrons_per_atom": 1.0, "centre_eV": -7.74, "lower_mark_eV": -13.9, "upper_mark_eV": -4.5}, "Ga 4p": {"electrons_per_atom": 1.8, "centre_eV": null, "lower_mark_eV": null, "upper_mark_eV": -2.1}, "Se 4p": {"electrons_per_atom": 4.6, "centre_eV": -2.96, "lower_mark_eV": -5.5, "upper_mark_eV": -1.1}}, "states_at_the_fermi_level_per_eV_per_atom": 0.25, "mean_states_per_eV_per_atom_in_ranges_from_the_fermi_level": {"−1.5 to 0 eV": 0.34, "−0.3 to 0 eV": 0.18, "0 to 0.3 eV": 0.34, "0 to 1.5 eV": 0.19}, "shares_at_the_fermi_level_percent": {"Se 4p": 69, "Mn 3d": 24, "Ga 4p": 3, "the rest": 3}, "states_at_the_fermi_level_per_eV_per_atom_of_its_element": {"Mn 3d": 0.3, "Ga 4s": 0.005, "Ga 4p": 0.039, "Se 4p": 0.29}}, "structure": {"cell": {"a": 10.277, "b": 3.768, "c": 12.683}, "sites": [["Mn", "4c", 0.0983, 0.25, 0.1166], ["Ga", "4c", 0.2687, 0.25, 0.7976], ["Se", "4c", 0.0766, 0.25, 0.9063], ["Se", "4c", 0.0875, 0.25, 0.3247], ["Se", "4c", 0.2318, 0.25, 0.6102]], "relaxed_in": "r²SCAN", "starting_structure": "a calculated one from the Alexandria database"}, "ground_state": {"method": "r²SCAN", "program": "our DFT code", "energy_above_hull_meV_per_atom": 32, "magnetic_order": "ferromagnetic", "kind_of_order_is_decided_in_this_method": false}, "notes_on_the_results": {"notes": ["Part of Ga 4p lies far down, among the s bands, which pull its lower mark down to −13.4 eV, and can pull its centre too, which comes out at −6.35 eV, so neither is given as a value.", "Within 1.5 eV of the Fermi level the density of states, per eV and atom and averaged over about 0.1 eV, is highest (0.61) at the lower end of that range. Unaveraged, it is under 0.002, as in a gap or a very light band, from about +0.82 to +1.17 eV.", "The remaining notes are on the crystal's structure and ground state.", "Started from a learned potential's guess instead, DFT relaxes the crystal into another form, with space group Pnma and 25.40 Å³ per atom, which is 4 meV per atom lower."]}, "run_times": {"this_property": ["Our DFT code, r²SCAN single point with density of states (20 atoms, 120 k-points, 714-point k-mesh for the density of states, spin-polarised): 3.1 min on 16 vCPUs (AMD EPYC)."]}}